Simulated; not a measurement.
{"formula": "La8SnGe5", "space_group": "I-4", "property": "electric field gradients and quadrupole couplings", "method": {"name": "r²SCAN", "program": "dft", "known_error": "In our tests on 74 crystals, 83 quadrupole couplings of various elements lay typically 10% from the measured ones, and within 25% four times in five, though small ones can be far off."}, "notes": ["The gradients are for atoms at rest. Vzz is the tensor's principal value of largest size. A coupling is the size of eQVzz/h, for the isotope's tabulated quadrupole moment Q (Stone, IAEA, INDC(NDS)-0833, 2021). A site's number counts its element's sites in the structure's order.", "Spin–orbit coupling is left out, which can move the gradients at and beside Sn. In our tests it moved some heavy elements' by next to nothing, and Bi's in Bi₂Se₃ by over half."], "caution": "Some of these results are doubtful; see the notes after them.", "values": {"sites": {"La1": {"Vzz_1e21_V_per_m2": -5.29, "asymmetry": 0.29, "Vzz_axis": "at 46° to its shortest bond (to Ge)", "isotope": "139La", "quadrupole_coupling_size_MHz": 26.3, "highest_NQR_line_MHz": 5.6}, "La2": {"Vzz_1e21_V_per_m2": -6.17, "asymmetry": 0.8, "Vzz_axis": "at 51° to its shortest bond (to Ge)", "isotope": "139La", "quadrupole_coupling_size_MHz": 30.7, "highest_NQR_line_MHz": 6.13}, "Sn": {"Vzz_1e21_V_per_m2": 5.05, "asymmetry": 0.0}, "Ge1": {"Vzz_1e21_V_per_m2": 4.94, "asymmetry": 0.0, "isotope": "73Ge", "quadrupole_coupling_size_MHz": 23.4, "highest_NQR_line_MHz": 3.9}, "Ge2": {"Vzz_1e21_V_per_m2": 4.62, "asymmetry": 0.23, "isotope": "73Ge", "quadrupole_coupling_size_MHz": 21.9, "highest_NQR_line_MHz": 3.63}}}, "structure": {"cell": {"a": 9.48, "c": 9.468}, "sites": [["La", "8g", 0.0648, 0.1869, 0.3121], ["La", "8g", 0.0676, 0.3241, 0.9382], ["Sn", "2a", 0, 0, 0], ["Ge", "2c", 0, 0.5, 0.25], ["Ge", "8g", 0.1252, 0.2505, 0.6258]], "relaxed_in": "r²SCAN", "starting_structure": "a calculated one from the Alexandria database"}, "ground_state": {"method": "r²SCAN", "program": "dft", "energy_above_hull_meV_per_atom": 10, "magnetic_order": "none"}, "notes_on_the_results": {"notes": ["At Sn, Ge1 and Ge2, a coarser mesh of k-points may change the gradient by up to a quarter, or by 0.04 × 10²¹ V/m² where it is small.", "Where the asymmetry is near 1, Vzz's sign and axis say little.", "The remaining notes are on the crystal's structure and ground state.", "The ground state's bands, in r²SCAN, touch or overlap only slightly, and that functional can close a real gap."]}, "run_times": {"this_property": ["r²SCAN single point with electric field gradients, 2 runs (14 atoms): 20 s (6×6×6 k-mesh) and 32 s (500 k-points) on 16 vCPUs (AMD EPYC)."]}}